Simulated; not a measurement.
{"formula": "CuInO(PO4)", "space_group": "Pnma", "property": "vacancy", "of": {"defect": "In vacancy", "ends_as": "Cu on In's site, 3.4 Å from a vacancy of Cu", "charge": 0}, "method": {"name": "r²SCAN supercell, relaxed in a fixed cell", "program": "dft", "known_error": "In 25 pure metals the vacancy's energy was 0.3 eV from the measured one on average and up to 1.1 eV off, and five vacancies other than O's in compounds with a gap were 0.2 to 1.1 eV too low; no alloy or metallic compound was checked, and of magnetic compounds only two oxides, whose O vacancies were 0.3 and 0.9 eV too high."}, "notes": ["Those differ slightly, which adds to the error of any difference between the runs, and can by itself fail a check.", "It is in an antiferromagnetic supercell of 128 atoms that repeats every 12.6 Å.", "In the compound the chemical potential of In is at most its element's, and wherever it is lower, the vacancy costs less by as much.", "Only the neutral defect was calculated, though in a crystal with a gap a charged one may cost less.", "The remaining notes are on the crystal's structure and ground state.", "r²SCAN can choose the wrong magnetic order, or give one to a crystal that really has none."], "caution": "Some of these results are doubtful; see the notes after them.", "values": {"formation_energy_with_its_atom_put_in_its_element_eV": 7.34, "the_same_with_no_atom_moved_eV": 9.51, "element_as": "tetragonal In (space group I4/mmm)", "change_of_net_moment_muB": null}, "structure": {"cell": {"a": 7.84, "b": 6.645, "c": 7.277}, "sites": [["Cu", "4a", 0, 0, 0], ["In", "4c", 0.1774, 0.25, 0.2874], ["P", "4c", 0.3951, 0.25, 0.8583], ["O", "4c", 0.0681, 0.25, 0.5489], ["O", "4c", 0.2457, 0.25, 0.9925], ["O", "4c", 0.4319, 0.25, 0.3762], ["O", "8d", 0.1215, 0.563, 0.2308]], "relaxed_in": "r²SCAN", "starting_structure": "a measured one from the Crystallography Open Database"}, "ground_state": {"method": "r²SCAN", "program": "dft", "energy_above_hull_meV_per_atom": 15, "magnetic_order": "antiferromagnetic"}, "notes_on_the_results": {"notes": ["A magnetic order or a slight distortion makes its In atoms unlike, and this is the cheapest that was calculated.", "Relaxing moves the nearest atoms: 6 O by 0.03 to 0.22 Å inwards. One Cu atom moves into the empty site and leaves its own, so the defect is an antisite, 3.4 Å from a vacancy of Cu. The distances that shorten by 0.4 Å or more, to under 3.6 Å, are 1 Cu–O from 3.79 to 1.93 Å, 1 Cu–O from 5.16 to 2.07 Å, 1 Cu–O from 4.51 to 2.08 Å, 1 Cu–O from 3.58 to 2.13 Å, 1 Cu–O from 5.49 to 2.17 Å, 1 Cu–Cu from 6.30 to 2.90 Å and 4 more, which may include new bonds.", "It has a net moment of 1.00 μB. A state with another net moment lies within 0.01 eV of this one, so its moment is unsure. The crystal's gap in r²SCAN is 1.68 eV, and the vacancy leaves 6.0 empty states in it, about 0.5 eV above the valence band (from 0.2 to 0.8 eV in this cell). Further empty levels lie down to about 0.2 eV under the conduction band.", "Many real oxides, nitrides and halides trap a hole on one or two anions beside a cation's vacancy, and a functional without exact exchange tends to spread it. So such a vacancy's empty levels may lie much deeper in the gap, and nothing here shows that it is a shallow acceptor.", "A learned potential (PET-OMat) gave DFT its first guesses, and found no other low minimum by pushing the atoms around this vacancy. 16 further starting structures for DFT had a new bond between two of the vacancy's anions, or one anion moved into the empty site. Those gave no clearly lower form. The potential also relaxed nearby atoms of other elements into the empty site. Only its lowest result was a further starting structure for DFT, with one Cu moved in from 3.4 Å away, though the nearest Cu lies at 3.0 Å. That led to the lowest form. No run began with a new bond between the anions around the site that the Cu left, which might lower the form with the moved Cu. A form with the site still empty could persist behind a barrier, which wasn't calculated. Such a starting structure might lower another site too. Such a search can miss a still lower form. Also relaxed: another In from its first guess, 0.88 eV higher (its largest move is O's 0.32 Å); In from its first guess, 0.88 eV higher (its largest move is O's 0.32 Å); In from a starting structure with an anion in the empty site, 0.99 eV higher (its largest move is O's 0.40 Å and its shortest new contact is Cu–O at 2.10 Å); another In from a starting structure with bonded anions, 2.73 eV higher; In from a starting structure with bonded anions, 2.73 eV higher; In from a starting structure with bonded anions, 2.91 eV higher; In from a starting structure with bonded anions, 2.93 eV higher; another In from a starting structure with bonded anions, 3.07 eV higher; another In from a starting structure with an anion in the empty site, 3.79 eV higher; another In from a starting structure with an anion in the empty site, 6.15 eV higher; In from a starting structure with an anion in the empty site, 6.15 eV higher; another In from a starting structure with an anion in the empty site, 6.24 eV higher. Part of that comparison is only on the relaxation's coarser k-points.", "The remaining notes are on the crystal's structure and ground state.", "Without a U, the gap in r²SCAN of a compound with moments on an open d shell can be several times too narrow."]}, "run_times": {"this_property": ["The learned potential PET-OMat, relaxations of a supercell with a vacancy (127 atoms, 2 defect positions): 3.2 min on 16 vCPUs (Intel Xeon).", "r²SCAN relaxation in a fixed cell, 19 runs (127 atoms, 4 k-points, spin-polarised): from 2.7 min (10 steps) to 12 min (18 steps) on 16 vCPUs, summing to 1.7 h.", "r²SCAN single point, 6 runs (spin-polarised): from 24 s (64 atoms, 8 k-points) to 3.8 min (127 atoms, 4 k-points) on 16 vCPUs, summing to 9.9 min.", "r²SCAN relaxation in a fixed cell (127 atoms, 4 k-points, spin-polarised, 18 steps): 41 min on 16 vCPUs (AMD EPYC).", "r²SCAN relaxation in a fixed cell, 3 runs (4 k-points, spin-polarised): from 2.7 min (128 atoms, 6 steps) to 6.1 min (127 atoms, 7 steps) on 16 vCPUs (Intel Xeon), summing to 12 min.", "r²SCAN single point (127 atoms, 4 k-points, spin-polarised): 11 min on 4 vCPUs (Intel Xeon).", "r²SCAN single point (127 atoms, 16 k-points, spin-polarised): 13 min on 16 vCPUs (Intel Xeon).", "r²SCAN single point, with its SCF unconverged (127 atoms, 4 k-points, spin-polarised): 17 min on 16 vCPUs (Intel Xeon).", "r²SCAN single point, 2 runs (127 atoms, 4 k-points, spin-polarised): 41 to 49 min each on 32 vCPUs (Intel Xeon).", "Together these used 101 vCPU-hours.", "Its runs, timed or not, include those on the perfect crystal, but not any shared ones behind its element's energy.", "Besides those, the learned potential PET-OMat, relaxations with an atom of another element moved into the empty site: 32 min on 16 vCPUs (AMD EPYC), for 64 vacancies at once."]}}